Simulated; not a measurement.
{"formula": "HfNi12Zn3", "space_group": "P4/mmm", "property": "magnetic ground state among collinear orders", "method": {"name": "r²SCAN", "program": "dft", "known_error": "On metals of V to Ni other than oxides and halides in our tests, it told rightly whether a magnet has a net moment or is an antiferromagnet in 82 of 96, made strong magnets' net moments 14% too large on average, and gave moments to 13 of 22 that have no magnetic order. Its competing phases and elements may have used any of our builds. Put on one zero, their energies agreed within 0.13 meV per atom in nine of ten, but about one magnetic run in fifty ended in another state."}, "notes": ["The moments are spins alone, and a site's is that within a sphere whose radius is about 0.4 of its atom's shortest bond.", "A label such as Ni1 counts that element's sites, in the structure's order.", "The values with spin–orbit coupling rest on a further run, with no atom moved and the spins started along c. All the others leave it out.", "Moments that are too large can reverse the polarisation's sign, as they do in iron.", "In our tests r²SCAN made most magnetic metals' net moments too large, a few by over half. A weak moment can be several times too large, and even a large one may not be real."], "caution": "Some of these results are doubtful; see the notes after them.", "structure": {"cell": {"a": 3.6, "c": 14.099}, "sites": [["Hf", "1a", 0, 0, 0], ["Ni", "1c", 0.5, 0.5, 0], ["Ni", "1d", 0.5, 0.5, 0.5], ["Ni", "2h", 0.5, 0.5, 0.2558], ["Ni", "4i", 0, 0.5, 0.1345], ["Ni", "4i", 0, 0.5, 0.378], ["Zn", "1b", 0, 0, 0.5], ["Zn", "2g", 0, 0, 0.2569]], "relaxed_in": "r²SCAN", "starting_structure": "a calculated one, made by putting other elements into a structure from the Materials Project or the Crystallography Open Database and relaxing it with the learned potential PET-OMat"}, "values": {"magnetic_order": "ferromagnetic", "kind_of_order_is_decided_in_this_method": false, "net_moment_μB_per_formula_unit": 4.44, "magnetisation_T": 0.28, "site_moments_μB": {"Hf": -0.06, "Ni1": 0.08, "Ni2": 0.53, "Ni3": 0.58, "Ni4": 0.31, "Ni5": 0.53}, "spin_polarisation_at_fermi_level_percent": -66, "with_spin_orbit": {"sizes_of_spin_moments_μB": {"Ni": {"from": 0.06, "to": 0.58}}, "net_spin_moment_μB_per_formula_unit": 4.38}, "without_it_on_the_same_k_points": {"sizes_of_spin_moments_μB": {"Ni": {"from": 0.06, "to": 0.58}}, "net_spin_moment_μB_per_formula_unit": 4.39}, "list_of_orders": [{"order": "parallel spins", "energy_meV_per_magnetic_atom": 0}, {"order": "spins opposed in none of the Ni2–Ni5 pairs at 2.49 Å, none of the Ni2–Ni2 pairs at 3.60 Å, all of the Ni4–Ni4 pairs at 3.79 Å and 1/5 of the Ni3–Ni3 pairs at 7.20 Å", "energy_meV_per_magnetic_atom": 1.3}, {"order": "spins opposed in half of the Ni2–Ni5 pairs at 2.49 Å, none of the Ni2–Ni2 pairs at 3.60 Å, all of the Ni4–Ni4 pairs at 3.79 Å and 1/5 of the Ni3–Ni3 pairs at 7.20 Å", "energy_meV_per_magnetic_atom": 13.6}]}, "ground_state": {"method": "r²SCAN", "program": "dft", "energy_above_hull_meV_per_atom": 23}, "notes_on_the_results": {"notes": ["By their coarse meshes of k-points, the list's energies can be several meV off.", "The polarisation is averaged over about 0.1 eV, and is negative since it favours the minority spin.", "The magnetic order is undecided, since the lowest states are too close to rank with confidence. One of them has opposed spins and no net moment, and the values are for another.", "This is the lowest state found from 37 collinear starts. The list's distances and energies, per magnetic atom, are from rougher runs with fewer k-points, on the structure relaxed from parallel spins. With the full k-points, and relaxed only where that promised a gain, the best other state lies 1.2 meV per magnetic atom higher. The list leaves out further states, from +39 up. The atoms that count as magnetic here are 11/12 of the Ni."]}}